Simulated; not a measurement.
{"property": "adsorption energy", "adsorbate": "SiMe3Cl", "adsorbate_name": "chlorotrimethylsilane", "adsorbate_formula": "C3H9ClSi", "surface": "amorphous SiO₂ with 4.1 OH per nm²", "series": ["Adsorption of trimethylsilyl compounds, Me3SiX, on amorphous SiO₂ with 4.1 OH per nm², changing the group X", "Adsorption of the methylchlorosilanes on amorphous SiO₂ with 4.1 OH per nm², changing the number of Cl", "Adsorption of SiMe3Cl on hydroxylated amorphous oxides, changing the oxide", "Adsorption of SiMe3Cl on hydroxylated SiO₂, changing its form and face", "Adsorption of SiMe3Cl on the metals, nitrides and oxides that meet in selective deposition, changing the surface", "Adsorption of SiMe3Cl on amorphous SiO₂, changing how the surface is ended"], "definition": "The energy of the slab with one adsorbate, less those of the relaxed clean slab and the free adsorbate, so that a negative one means binding. It has no zero-point, thermal or spin–orbit term.", "method": "Plane-wave PAW DFT, with a dipole correction and Gaussian smearing of 0.01 eV, extrapolated to none. r²SCAN+rVV10 relaxed the slabs at a cutoff of 570 eV with the Γ point. rev-vdW-DF2, RPBE-D3, HSE06-D3 and ωB97M-V are self-consistent single points on those structures, at 510 eV (570 for ωB97M-V). D3 is the dftd3 library's, with zero damping for RPBE and Becke–Johnson damping for HSE06. The free adsorbate is in a box, at Γ, relaxed from a conformer that the learned potential OrbMol chose. The DFT code's cutoffs are the middle of a smooth edge, and its single points have its search for lower electronic states. The slab's runs have no spin, and that with the adsorbate was tested for a magnetic state.", "slab": "The slab was cut from a glass that the learned potential PET-MAD-S 1.6 quenched from the melt, and that r²SCAN+rVV10 relaxed to zero stress. Its lower part is held, and the cut bonds there are capped with H or OH. That potential chose which silanols to condense, and annealed the top, and r²SCAN+rVV10 then chose among several forms. Its cell has 60 O, 29 Si and 12 H, and one adsorbate on one side, which is 0.69 per nm².", "search": "The learned potential PET-MAD with D3 and another learned potential proposed poses from 240 starts and 72 further moves. DFT took a few steps in 10 trials, and went on to relax 5. The search was for the whole molecule, and didn't look for its reactions, whose products may lie much lower. Starts were put in contact, so a barrier may lie between the gas and a structure here.", "known_errors": "Against 14 measured energies of small molecules on hydroxylated silica, r²SCAN+rVV10 failed our check. It missed them by 0.51 eV on average (95% of their mean), mostly binding too strongly, and changes between like cases by 0.30 eV (326%). The other methods' errors in the energies were 83% in rev-vdW-DF2, 78% in RPBE-D3, 101% in HSE06-D3 and 93% in ωB97M-V. All but one of those cases set a powder against the best site of a small patch of glass, which has deep hollows and strained Si. They leave out additions across a Si–O bond, by a rule made after the first results. On quartz, the one crystal, r²SCAN+rVV10's error was 5%. None of those adsorbates had Cl or Si. In 76 adsorptions of molecules on silicon and, less often, its oxide and nitride, mostly weak ones, the mean differences from our values corrected to CCSD(T) were 8% (0.05 eV) for r²SCAN+rVV10, 10% for rev-vdW-DF2, 12% for ωB97M-V, 15% for RPBE-D3 and 17% for HSE06-D3. In 70 random cases, two searches that were at least as thorough as this one differed by over 0.05 eV in five (by up to 1.2 eV, or about 50%), and in a sixth only one of them found a minimum with the molecule whole. So a lower structure is missed in a few per cent or more. In 25 cases, 1.3 to 2 times the area moved the energy by 0.02 eV on average (1%), and 0.19 at most. In 27 cases on nine crystalline faces, a slab half as thick again moved it by 0.01 eV on average (1%) and 0.08 at most, but on rutile TiO₂(110) the thickness moved it by up to 0.3 eV (12%). ", "notes": ["This is one patch of 1.5 nm² of one glass, whose sites differ from each other and from other patches'. It has strained small rings, and hollows about 5 Å deep.", "The energies here count from a higher, metastable form."], "adsorption_energy_eV": {"r²SCAN+rVV10": -0.83, "rev-vdW-DF2": -0.82, "RPBE-D3": -0.84, "HSE06-D3": -0.99, "ωB97M-V": -0.88}, "agreement": "The 5 functionals agree on the sign. They span 0.17 eV, or 20% of r²SCAN+rVV10's value.", "log10_of_the_desorption_rate_per_s": {"about": "Only an estimate, which takes the binding energy for the barrier. Its prefactor of 1e16 per second is assumed, and could be off by two or three powers of ten. Each 0.1 eV of error in the energy is about another, and r²SCAN+rVV10 mostly binds too strongly, so the true rate is probably higher, and may lie outside the range. A reaction may come first.", "150 °C": {"r²SCAN+rVV10": 6, "range_over_the_functionals": [4, 6]}, "300 °C": {"r²SCAN+rVV10": 9, "range_over_the_functionals": [7, 9]}}, "in_r²SCAN+rVV10": {"geometry": {"about": "A bond here is a distance within 0.4 Å of the sum of two covalent radii, or 0.3 Å with H.", "binding": "No atom of it is within bonding distance of the surface. It accepts 2 hydrogen bonds.", "hydrogen_bonds_ang": [{"surface O–H···Cl": 2.22}, {"surface O–H···Cl": 2.33}], "height_of_its_lowest_C_over_the_outermost_O_ang": -1.58, "its_most_changed_bonds_free_and_adsorbed_ang": {"Si–Cl": [[2.081, 2.15]], "Si–C": [[1.859, 1.848], [1.859, 1.85], [1.859, 1.854]]}, "largest_move_in_the_slab_but_for_H_ang": {"O": 0.18}, "shortest_distance_to_its_periodic_images_ang": 7.47}, "parts_of_the_energy_eV": {"straining_the_slab": 0.16, "straining_the_adsorbate": 0.05, "joining_the_two_in_those_shapes": -1.04}, "rVV10's_term_within_the_whole_eV": -0.41, "bader_charges_e": {"net_on_the_adsorbate's_atoms": 0.06, "at_its_closest_bonds_before_and_after": {"surface H (which had bonds to 1 O)": [0.62, 0.63], "adsorbate Cl (which had bonds to 1 Si)": [-0.81, -0.79]}}, "dipole_of_the_free_adsorbate_debye": 2.26, "shift_of_the_vacuum_level_on_adsorption_eV": -0.02, "other_relaxed_structures": [{"binding": "No atom of it is within bonding distance of the surface, and it has no ordinary hydrogen bond.", "energy_from_the_same_zero_eV": -0.59}], "structure": {"about": "In Å, from the slab's nearest atom, with z along the outward normal.", "cell_ang": [[12.048, 0.0, 0.0], [-0.184, 12.041, 0.0], [0.0, 0.0, 32.0]], "adsorbate": ["Si 3.55 -0.96 0.24", "C 4.17 -2.43 1.17", "H 5.19 -2.25 1.50", "H 3.55 -2.64 2.05", "H 4.18 -3.32 0.54", "C 3.29 0.55 1.28", "H 4.26 0.93 1.62", "H 2.82 1.35 0.70", "H 2.68 0.35 2.16", "C 4.50 -0.60 -1.30", "H 4.11 0.28 -1.82", "H 5.54 -0.40 -1.04", "H 4.49 -1.44 -2.00", "Cl 1.57 -1.52 -0.39"], "nearest_atoms_of_the_slab": ["H 0.00 0.00 0.00", "H 0.11 -3.31 -0.04", "O 7.53 -1.95 0.27", "H 7.82 -1.02 0.16", "O 1.91 -0.12 -3.31", "O 7.37 -1.96 -2.38", "O 6.44 -3.98 -0.94", "O 2.18 2.45 -2.17", "O 2.17 -2.80 -3.68", "O -0.74 0.63 -0.04", "O 0.36 3.05 -0.48", "O 4.97 -6.07 -0.96", "O 4.34 2.32 -4.31", "Si 7.62 -2.88 -1.02", "O 8.59 0.38 -0.28", "Si 1.38 1.42 -3.16", "O -0.64 -3.91 -0.07", "O 8.15 1.33 -2.73", "O 7.31 2.65 -0.53", "Si 1.39 3.74 -1.53", "Si 8.46 1.74 -1.17", "O -1.11 -2.89 -2.48", "Si 6.35 -5.48 -1.51", "Si 1.51 -1.41 -4.24", "O 3.16 -5.13 -2.62", "O 2.50 4.78 -1.01", "O 6.74 -2.09 -5.08"]}}, "orbital_levels_from_the_vacuum_eV": {"about": "A thin slab's edges differ from a thick crystal's, and may be those of either face. An empty level within 1.2 eV of the vacuum is left out.", "r²SCAN+rVV10": {"clean_slab_over_the_whole_zone": {"highest_filled": -8.15, "lowest_empty": -1.94}, "free_adsorbate": {"highest_filled": -7.3}, "with_the_adsorbate_on_the_mesh": {"highest_filled": -7.93, "lowest_empty": -1.9, "shares_of_those_on_the_adsorbate": [0.94, 0.06]}}, "HSE06": {"clean_slab_over_the_whole_zone": {"highest_filled": -9.09, "lowest_empty": -1.75}, "free_adsorbate": {"highest_filled": -7.95}, "with_the_adsorbate_on_the_mesh": {"highest_filled": -8.55, "lowest_empty": -1.67, "shares_of_those_on_the_adsorbate": [0.96, 0.05]}}}, "runs_below": "They are those on the slab with its adsorbate, and any that ran out of memory. The references' had like inputs, and are left out with their warnings. The first steps were stopped after six on purpose, which the DFT code can call a failure.", "run_times": ["relaxations with a learned potential, and not DFT, 2 runs (115 atoms): 3 to 50 s each on one shared H100.", "anneals by molecular dynamics, and relaxations with a learned potential, and not DFT (115 atoms): 29 s on one shared H100.", "search for poses with the learned potential PET-MAD-S 1.6.0 and D3 (115 atoms): 1,332 s on 16 vCPUs (Intel Xeon).", "r²SCAN+rVV10 first steps from several poses in the DFT code, 3 runs (115 atoms): 125 to 442 s each on 8 vCPUs (AMD EPYC, Intel Xeon).", "r²SCAN+rVV10 relaxation, 5 runs (115 atoms): 30 to 247 s each on 8 vCPUs (AMD EPYC).", "r²SCAN+rVV10 single point, 2 runs (115 atoms): 148 to 250 s each on 8 vCPUs (Intel Xeon).", "rev-vdW-DF2 and RPBE single points (115 atoms): 29 s on 8 vCPUs (AMD EPYC).", "HSE06 single point (115 atoms): 24 s on one H200.", "ωB97M-V single point (115 atoms): 22 s on one H200."]}